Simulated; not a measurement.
{"formula": "Ba3Zr2O7", "space_group": "I4/mmm", "property": "point defect", "of": {"defect": "interstitial Zr"}, "method": {"name": "DD-RSH-CAM supercell at one k-point, with the atoms held where r²SCAN left them after a search in PBEsol, and corrected for its size", "program": "VASP 6.6.1, with our DFT code for the band gap and the permittivities, and pydefect 0.10.1 for the correction", "known_error": "This sort of defect wasn't checked systematically, but donors' levels deeper than 0.1 eV were 0.4 eV from measured ones on average, and anion vacancies' 0.2 eV."}, "notes": ["Charges from +4 to +2 were calculated, in a supercell of 108 atoms whose images lie 12.6 Å apart. There, at one mean-value k-point, away from Γ, VASP relaxed eight defect structures with PBEsol, and then, with r²SCAN, the best at each charge that the defect held. A relaxation stops, often at its first step in the second functional, once it is predicted to gain under 4 meV more in the first or 8 meV in the second, and that gain is counted. One that runs out of steps may have up to 50 meV left. The size correction (after Kumagai and Oba) uses a static permittivity of 24 to 45 by axis.", "VASP then ran DD-RSH-CAM on four of the defect's structures and on the perfect cell, with the atoms held. Those are the states that were stable in r²SCAN or might become so, with any other spin that lay lowest in PBEsol but that neither of the two could hold, and the hybrid hasn't tested any other charge. The valence-band top is the perfect cell's highest level, moved by r²SCAN's step from its k-point to the true top, and the gap of 5.9 eV is DD-RSH-CAM's by our DFT code. DD-RSH-CAM's share of exact exchange falls from 100% at short range to 23% at long range, which is the inverse of the crystal's electronic permittivity, and is half way between at 0.3 Å. Where a band edge is made of d levels whose shell isn't full, DD-RSH-CAM's gap can be far too wide: by 1 to 3 eV in the monoxides from MnO to NiO (Liu et al., 2020, J. Phys.: Condens. Matter 32, 015502). In our tests it is 0.7 eV too wide in TiO₂, whose shell is empty, and in LiCoO₂, whose cobalt has no moment, it is 6.5 eV where HSE06 gives 4.2.", "Where Zr has a partly filled d or f shell, its levels are less sure, since its structures and spins come from semilocal functionals, and a hybrid too can misplace such a shell.", "Only its likeliest places were calculated, so a lower one may have been missed. Only the nearest neighbours are listed, so longer bonds may be left out.", "The remaining notes are on the crystal's structure and ground state.", "The gap in r²SCAN is typically 20 to 30% too narrow, by our tests."], "caution": "Some of these results are doubtful; see the notes after them.", "values": {"host_band_gap_eV": 5.93, "stable_charges": null, "transition_levels": [{"charges": "+4/+2", "above_valence_band_eV": 5.33, "below_conduction_band_eV": 0.6}, {"charges": "+2/+1", "above_valence_band_eV": null, "below_conduction_band_eV": null}, {"charges": "+1/0", "above_valence_band_eV": null, "below_conduction_band_eV": null}]}, "structure": {"cell": {"a": 4.204, "c": 21.853}, "sites": [["Ba", "2a", 0, 0, 0], ["Ba", "4e", 0, 0, 0.186], ["Zr", "4e", 0, 0, 0.4027], ["O", "2b", 0, 0, 0.5], ["O", "4e", 0, 0, 0.307], ["O", "8g", 0, 0.5, 0.0962]], "relaxed_in": "r²SCAN", "starting_structure": "a calculated one from the Materials Project"}, "ground_state": {"method": "r²SCAN", "program": "our DFT code", "energy_above_hull_meV_per_atom": 0, "magnetic_order": "none"}, "notes_on_the_results": {"notes": ["As the Fermi level rises through the gap, the defect's charge seems to go from +4 to +2, then +1, then 0. (+4/+2) lies 5.33 eV above the valence-band top and 0.60 eV below the conduction-band bottom. It takes more than one electron at once, but there the charge +3 lies 0.01 eV higher, so near that a negative U isn't shown. (+2/+1) isn't settled: at a charge of +1, its electron might trap itself in so polar a crystal, and no distortion that would trap it was calculated. (+1/0) isn't settled: at a charge of +1, its electron might trap itself in so polar a crystal, and no distortion that would trap it was calculated. It isn't known whether the defect can turn negative.", "Counting from the valence-band top, the study from r²SCAN's energies, in HSE06's gap of 4.7 eV, has (+4/+3) at 4.02 eV; (+3/+2) not settled; (+2/+1) not settled; (+1/0) not settled. That puts (+4/+3) 0.66 eV below HSE06's conduction-band bottom. That study's energy at a charge of +3 isn't plain r²SCAN's, whose self-interaction tends to spread a carrier. The trapped electron's energy is taken from its orbital, as calculated in the same structure without that carrier. Not all of that study's levels are settled.", "At a charge of +4, it has 4 O at 1.98 Å. At a charge of +2, it has 4 O at 2.06 Å, and 2 Ba atoms have moved 0.8 Å away from it.", "At a charge of +4, DD-RSH-CAM leaves a force of 0.8 eV/Å, net of any in the perfect cell, on an atom, so that state might gain up to some tenths of an eV by relaxing. With self-interaction taken out, the study in r²SCAN traps an electron 0.66 eV from the conduction-band bottom, at a charge of +3. Methods can differ by half an eV or more on such a carrier, even on one structure."]}, "run_times": {"this_property": ["Our DFT code, r²SCAN DFPT permittivity and Born charges with their ground state (12 atoms, 64 k-points, further k-points of its own for the field's response): 14 s on 16 vCPUs (AMD EPYC).", "Our DFT code, RPA@r²SCAN dielectric matrix at one q-point with its ground state (12 atoms, 9 k-points, 805 empty bands, 150 eV screening cutoff): 15 s on 16 vCPUs (AMD EPYC).", "Our DFT code, DD-RSH-CAM single point (12 atoms, 25 k-points): 19 s on 16 vCPUs (AMD EPYC).", "Our DFT code, DD-RSH-CAM's screened stand-in single point with band energies (12 atoms, 25 k-points, bands at 5 k-points): 39 s on 16 vCPUs (AMD EPYC).", "Our DFT code, r²SCAN single point (12 atoms, 64 k-points): 7 s on 4 vCPUs (Intel Xeon 6975P-C).", "Our DFT code, HSE06 single point with band energies (12 atoms, 25 k-points, bands at 5 k-points): 49 s on 16 vCPUs (AMD EPYC).", "Our DFT code, r²SCAN single point with band energies (12 atoms, 147 k-points, bands at 4 k-points): 11 s on 4 vCPUs (AMD EPYC).", "Our DFT code, r²SCAN DFPT Γ-point phonons, permittivity and Born charges with their ground state (12 atoms, 64 k-points, further k-points of its own for the field's response): 58 s on 4 vCPUs (AMD EPYC).", "pydefect, finite-size charge corrections, 21 runs: 2 to 5 s each on 4 vCPUs, summing to 62 s.", "Its runs, timed or not, include those on the perfect crystal, and the semilocal search for the defect's structures."]}}